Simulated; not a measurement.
{"formula": "NaTlHgF6", "space_group": "P4_2nm", "property": "relaxed structure and formation energy", "method": {"name": "r²SCAN", "program": "our DFT code", "known_error": "On oxides and halides in our tests, it missed measured formation enthalpies by 0.07 eV per atom and volumes by 1% on average. Its competing phases and elements may have used any of our builds. Put on one zero, their energies agreed within 0.13 meV per atom in nine of ten, but about one magnetic run in fifty ended in another state."}, "notes": ["A learned potential took the relaxation's first steps, and DFT finished it. No distortion of lower symmetry was looked for, except any that an order of spins or orbitals brings, so the crystal may be unstable against one.", "The values with spin–orbit coupling rest on a further run, with no atom moved. All the others leave it out. In our tests on six compounds, our DFT code and VASP differed by 0.01 eV per atom on average in the coupling's effect on the formation energy.", "The hull is built from a list of measured and predicted phases of these elements, in the same method. Most of those were relaxed by a learned potential and then loosely by DFT, which in a few left the potential's cell as it was.", "Without spin–orbit coupling, which lowers free atoms of Tl, Pb, Bi and Po, the cohesive energy is too high.", "A label such as F1 counts that element's sites, in the structure's order.", "The formation energy is relative to bcc Na, hcp Tl, solid Hg and F₂ molecules.", "Our list of phases has no other structure of this formula, so none was compared.", "The gap of a halide in r²SCAN is typically 25 to 35% too narrow, by our tests.", "With spin–orbit coupling a gap in r²SCAN is usually too narrow, so it needn't be nearer the real one than the gap without."], "values": {"formation_energy_eV_per_atom": -2.094, "energy_above_hull_meV_per_atom": 29, "cohesive_energy_eV_per_atom": 3.08, "band_gap_eV": 2.21, "gap_is_direct": false, "least_direct_gap_eV": 2.48, "density_g_per_cm3": 6.37, "volume_Å3_per_atom": 15.69, "magnetic_order": "none", "formation_energy_with_spin_orbit_eV_per_atom": -2.072, "band_gap_with_spin_orbit_eV": 2.1, "least_direct_gap_with_spin_orbit_eV": 2.31, "dimensions_of_bonding": 3, "is_polar": true, "nearest_neighbours_Å": {"Tl–F": 2.17, "Na–F": 2.25, "Hg–F": 2.27}, "neighbours": {"Na": "6 F (2 at 2.25, 2 at 2.30 and 2 at 2.32 Å) [NaF₆ octahedron, angles 73 to 104°]", "Tl": "6 F (2 at 2.17, 2 at 2.18 and 2 at 2.19 Å) [TlF₆ octahedron, angles 78 to 101°]", "Hg": "6 F (2 at 2.27, 2 at 2.32 and 2 at 2.33 Å) [HgF₆ octahedron, angles 73 to 104°]", "F1": "1 Tl at 2.19 Å, 1 Hg at 2.27 Å and 1 Na at 2.32 Å", "F2": "1 Tl at 2.18 Å, 1 Na at 2.25 Å and 1 Hg at 2.33 Å", "F3": "1 Tl at 2.17 Å, 1 Na at 2.30 Å and 1 Hg at 2.32 Å"}, "shortest_distances_of_other_pairs_Å": {"Tl–Hg": 3.54, "Na–Hg": 3.57, "Na–Tl": 3.57}, "lowest_mixture_of_other_formulas": [{"formula": "NaTlF4", "space_group": "P4/mmm", "share_of_atoms": 0.667, "formation_energy_eV_per_atom": -2.377, "structure_is_by_analogy": true}, {"formula": "HgF2", "space_group": "Fm-3m", "share_of_atoms": 0.333, "formation_energy_eV_per_atom": -1.614, "structure_is_from": "the Materials Project"}], "energy_above_that_mixture_meV_per_atom": 29}, "structure": {"cell": {"a": 5.143, "c": 10.678}, "sites": [["Na", "2a", 0, 0, 0], ["Tl", "2a", 0, 0, 0.3343], ["Hg", "2a", 0, 0, 0.666], ["F", "4c", 0.1888, 0.1888, 0.1751], ["F", "4c", 0.1912, 0.1912, 0.4914], ["F", "4c", 0.2019, 0.2019, 0.8343]], "relaxed_in": "r²SCAN", "before_relaxation": {"source": "a calculated one from the Alexandria database", "space_group": "P4_2nm", "cell": {"a": 5.245, "c": 10.831}, "sites": [["Na", "2a", 0, 0, 0], ["Tl", "2a", 0, 0, 0.3347], ["Hg", "2a", 0, 0, 0.6669], ["F", "4c", 0.189, 0.189, 0.176], ["F", "4c", 0.1902, 0.1902, 0.4917], ["F", "4c", 0.2032, 0.2032, 0.8341]]}}, "notes_on_the_results": {"notes": ["Through its 6 F, Na shares edges with 1 Tl and 1 Hg, and corners with 4 Tl and 4 Hg. Through its 6 F, Tl shares edges with 1 Na and 1 Hg, and corners with 4 Na and 4 Hg. Through its 6 F, Hg shares edges with 1 Na and 1 Tl, and corners with 4 Na and 4 Tl.", "The relaxed crystal is itself among the listed phases, one from Alexandria.", "No moments survive from a start with parallel spins.", "The band gap is indirect, from a point near k = (0.23, 0.23, 0) to Γ. The least direct gap lies at Γ. Here k is in the reciprocal axes of the conventional cell."]}, "run_times": {"relaxation_and_ground_state": ["The learned potential PET-MAD, first guess at the structure, which DFT may not use (18 atoms): 13 s on 4 vCPUs (AMD EPYC).", "Our DFT code, r²SCAN single point, 3 runs (18 atoms): from 12 s (32 k-points) to 53 s (75 k-points, spin-polarised) on 4 vCPUs (Intel Xeon), summing to 94 s.", "Our DFT code, r²SCAN relaxation (18 atoms, 75 k-points, 6 steps): 21 s on 16 vCPUs (Intel Xeon).", "Our DFT code, r²SCAN single point with band energies (18 atoms, 75 k-points, bands at 43 k-points): 14 s on 16 vCPUs (Intel Xeon).", "Our DFT code, r²SCAN single point with band energies (18 atoms, 75 k-points, bands at 10 k-points): 21 s on 4 vCPUs (Intel Xeon).", "Our DFT code, r²SCAN+SOC single point with band energies, 2 runs (18 atoms, 32 k-points): 17 s (with a search for the band edges over many further k-points) and 26 s (bands at 13 k-points) on 16 vCPUs (Intel Xeon).", "Together these used 29 vCPU-minutes."]}}